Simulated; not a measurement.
{"formula": "GaAl2VO6", "space_group": "R3", "property": "magnetic ground state among collinear orders", "method": {"name": "r²SCAN+U (U = 1 eV on V)", "program": "dft", "known_error": "On oxides and halides with a U in our tests, it told rightly whether a magnet has a net moment or is an antiferromagnet in 158 of 184, missed measured ordered moments by 0.3 μB on average, and gave an order to 10 of 11 that really have none. Its competing phases and elements may have used one too. Put on one zero, their energies agreed within 0.13 meV per atom in nine of ten, but about one magnetic run in fifty ended in another state."}, "notes": ["The moments are spins alone, and a site's is that within a sphere whose radius is about 0.4 of its atom's shortest bond.", "In our tests on oxides, the gap in r²SCAN with a U missed measured ones by 0.5 eV on average, and was about as often too wide as too narrow."], "caution": "Some of these results are doubtful; see the notes after them.", "structure": {"cell": {"a": 4.907, "c": 13.226}, "sites": [["Ga", "3a", 0, 0, 0], ["Al", "3a", 0, 0, 0.2067], ["Al", "3a", 0, 0, 0.71], ["V", "3a", 0, 0, 0.5021], ["O", "9b", 0.0366, 0.6849, 0.2761], ["O", "9b", 0.0447, 0.353, 0.7755]], "relaxed_in": "r²SCAN+U (U = 1 eV on V)", "starting_structure": "a calculated one from the Alexandria database"}, "values": {"magnetic_order": "antiferromagnetic", "kind_of_order_is_decided_in_this_method": true, "net_moment_μB_per_formula_unit": 0.0, "site_moments_μB": {"V": [1.53, -1.53]}, "list_of_orders": [{"order": "the ground state's order (spins opposed in 2/3 of the V–V pairs at 4.91 Å and 2/3 at 5.24 Å)", "energy_meV_per_magnetic_atom": -2.8}, {"order": "spins opposed in 2/3 of the V–V pairs at 4.91 Å and 1/3 at 5.24 Å", "energy_meV_per_magnetic_atom": -2.4}, {"order": "spins opposed in none of the V–V pairs at 4.91 Å and all at 5.24 Å", "energy_meV_per_magnetic_atom": -1.0}, {"order": "parallel spins", "energy_meV_per_magnetic_atom": 0}]}, "ground_state": {"method": "r²SCAN+U", "program": "dft", "energy_above_hull_meV_per_atom": 38}, "notes_on_the_results": {"notes": ["By their coarse meshes of k-points, the list's energies can be several meV off.", "Spins are opposed in 2/3 of the V–V pairs at 4.91 Å and in 2/3 at 5.24 Å. The spins form alternating (012) layers, 3.6 Å apart.", "This is the lowest state found from five collinear starts. The list's distances and energies, per V, are from rougher runs with fewer k-points, on the structure relaxed from parallel spins. With the full k-points, and relaxed only where that promised a gain, this state lies 2.8 meV per V below parallel spins. Relaxing this order promised next to no gain, so its structure is the one to which the parallel start relaxed. The list leaves out the state without moments, which lies at +1972.", "The electrons with a U may settle in several states, and this is the lowest that a search found in this cell."]}}